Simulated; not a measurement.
{"formula": "Y2MoCrC3", "space_group": "Cm", "property": "magnetic moments under pressure", "method": {"name": "r²SCAN, from cells of slightly less and more volume with the shape and atoms relaxed, at 0 K", "program": "dft", "known_error": "In our tests of r²SCAN on three strongly magnetic metals, the net moment's fall with pressure was within 12% of the measured one in two of them, but three times too small in YFe₂, and in 29 crystals whose d ln m/d ln V was 1 or more, another meta-GGA found no magnetic order in half, and typically differed by a factor of two in the rest."}, "notes": ["The remaining notes are on the crystal's structure and ground state.", "r²SCAN puts the magnetic metals Cr, Fe and Co too low in energy beside many of their compounds, so one that has been made can seem unstable, most of all where that element is among its competing phases.", "r²SCAN can give a metal moments that are too large, or that the real one lacks, and can choose the wrong order."], "structure": {"cell": {"a": 10.887, "b": 3.409, "c": 5.61, "beta": 106.44}, "sites": [["Y", "2a", 0, 0, 0], ["Y", "2a", 0.2163, 0, 0.6375], ["Mo", "2a", 0.4531, 0, 0.4383], ["Cr", "2a", 0.7615, 0, 0.205], ["C", "2a", 0.3171, 0, 0.0879], ["C", "2a", 0.6101, 0, 0.3141], ["C", "2a", 0.8793, 0, 0.5555]], "relaxed_in": "r²SCAN", "starting_structure": "a calculated one from the Open Quantum Materials Database"}, "values": {"log_moment_slope_with_log_volume": 7.54, "hydrostatic_bulk_modulus_GPa": 151}, "ground_state": {"method": "r²SCAN", "program": "dft", "energy_above_hull_meV_per_atom": 30, "magnetic_order": "ferromagnetic"}, "notes_on_the_results": {"notes": ["With 2% less and more volume (steps of 0.02 in ln V), and the shape and atoms relaxed, in the same magnetic order, the pressure changes by +3.09 and −2.95 GPa, which is a bulk modulus of 151 GPa. Each 1% of volume changes a by 0.27%, b by 0.44% and c by 0.29%, and the angles too.", "The integral of the spin density's size, which is 0.22 μB per atom, changes by −17.35% when squeezed and by +12.81% when stretched, so d ln m/d ln V is 7.54. The net moment changes by −0.160 and +0.110 μB per formula unit."]}, "run_times": {"this_property": ["r²SCAN relaxation in a fixed cell, 9 runs (7 atoms, 972 k-points, spin-polarised): from 38 s (3 steps) to 2.2 min (5 steps) on 16 vCPUs (Intel Xeon), summing to 9.4 min."]}}